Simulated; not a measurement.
{"formula": "VS4I", "space_group": "P-1", "property": "relaxed structure and formation energy", "method": {"name": "r²SCAN+rVV10", "program": "dft", "known_error": "On crystals of molecules or chains in our tests, it missed measured formation enthalpies by 0.07 eV per atom and volumes by 3% on average. Its competing phases and elements may have used any of our builds. Put on one zero, their energies agreed within 0.13 meV per atom in nine of ten, but about one magnetic run in fifty ended in another state."}, "notes": ["The values with spin–orbit coupling rest on a further run, with no atom moved and the spins started along c. All the others leave it out.", "The hull is built from a list of measured and predicted phases of these elements, in the same method. Most of those were relaxed by a learned potential and then loosely by DFT, which in a few left the potential's cell as it was.", "In our tests the cohesive energies of 22 transition metals missed by 0.4 eV per atom on average, and a compound carries its elements' errors in proportion.", "The states at the Fermi level are averaged over about 0.1 eV.", "A label such as S1 counts that element's sites, in the structure's order.", "The formation energy is relative to bcc V, orthorhombic S₈ and solid I₂.", "Our list of phases has no other structure of this formula, so none was compared.", "Without a U, r²SCAN+rVV10 can turn an insulating sulfide or selenide with moments into a metal, as r²SCAN did GaV₄S₈ in our tests, though most such metals had no gap in HSE06 either.", "r²SCAN+rVV10 can give a metal moments that are too large, or that the real one lacks, and can choose the wrong order."], "structure": {"cell": {"a": 6.062, "b": 6.87, "c": 7.608, "alpha": 96.54, "beta": 102.5, "gamma": 101.17}, "sites": [["V", "2i", 0.2505, 0.0007, 0.4994], ["S", "2i", 0.0186, 0.8484, 0.6861], ["S", "2i", 0.0839, 0.2817, 0.5816], ["S", "2i", 0.4193, 0.9548, 0.2398], ["S", "2i", 0.4757, 0.7676, 0.6027], ["I", "2i", 0.2514, 0.4774, 0.0223]], "relaxed_in": "r²SCAN+rVV10", "before_relaxation": {"source": "a calculated one from the Open Quantum Materials Database", "space_group": "P-1", "cell": {"a": 6.014, "b": 7.587, "c": 7.689, "alpha": 97.78, "beta": 101.62, "gamma": 101.51}, "sites": [["V", "2i", 0.2501, 0.0002, 0.4998], ["S", "2i", 0.0183, 0.8746, 0.6922], ["S", "2i", 0.0832, 0.26, 0.5693], ["S", "2i", 0.4174, 0.9346, 0.2428], ["S", "2i", 0.4806, 0.8022, 0.6197], ["I", "2i", 0.2501, 0.481, 0.0189]]}}, "values": {"formation_energy_eV_per_atom": -0.531, "energy_above_hull_meV_per_atom": 20, "cohesive_energy_eV_per_atom": 3.65, "band_gap_eV": 0.0, "states_at_fermi_level_per_eV_per_atom": 0.31, "unenhanced_sommerfeld_coefficient_mJ_per_K2_per_mol_of_atoms": 0.74, "density_g_per_cm3": 3.39, "volume_Å3_per_atom": 24.95, "magnetic_order": "antiferromagnetic", "kind_of_order_is_decided_in_this_method": true, "net_moment_μB_per_formula_unit": 0.0, "formation_energy_with_spin_orbit_eV_per_atom": -0.531, "band_gap_with_spin_orbit_eV": 0.0, "states_at_fermi_level_with_spin_orbit_per_eV_per_atom": 0.32, "dimensions_of_bonding": 1, "is_polar": false, "nearest_neighbours_Å": {"S–S": 2.04, "V–S": 2.39, "I–I": 3.07}, "neighbours": {"V": "8 S (4 at 2.39, 3 at 2.43 and 1 at 2.44 Å) and 2 V at 3.02 and 3.04 Å", "S1": "1 S at 2.04 Å and 2 V at 2.39 Å", "S2": "1 S at 2.04 Å and 2 V at 2.43 Å", "S3": "1 S at 2.04 Å and 2 V at 2.43 and 2.44 Å", "S4": "1 S at 2.04 Å and 2 V at 2.39 Å", "I": "2 I at 3.07 Å (162° apart)"}, "lowest_mixture_of_other_formulas": [{"formula": "VS4", "space_group": "C2/c", "share_of_atoms": 0.833, "formation_energy_eV_per_atom": -0.661, "structure_is_from": "the Materials Project"}, {"formula": "I2", "share_of_atoms": 0.167}], "energy_above_that_mixture_meV_per_atom": 20}, "notes_on_the_results": {"notes": ["DFT reaches this structure both by itself and after a learned potential has taken the relaxation's first steps. No distortion of lower symmetry was looked for, except any that an order of spins or orbitals brings, so the crystal may be unstable against one.", "Through its 8 S, V shares faces with 2 V. That count leaves out I.", "The strongest bonds, judged by their lengths, form chains, and the shortest contact between those is S–I at 3.32 Å.", "With spin–orbit coupling it has no gap, as the last band that the electrons could fill and the next overlap by at least 0.03 eV. Without it there is none, as they overlap by at least 0.05 eV. The two overlaps come from different k-points, so a change in them needn't all be the coupling's. With so many states at the Fermi level, that doesn't mean that it is near a gap."]}, "run_times": {"relaxation_and_ground_state": ["The learned potential PET-OMat, first guess at the structure, which DFT may not use (12 atoms): 8 s on 4 vCPUs (Intel Xeon).", "r²SCAN+rVV10 single point, 7 runs (spin-polarised): from 8 s (12 atoms, 36 k-points) to 31 s (24 atoms, 60 k-points, light settings) on 16 vCPUs, summing to 2.1 min.", "r²SCAN+rVV10 single point, 43 runs: from 10 s (12 atoms, 36 k-points, spin-polarised) to 4.5 min (12 atoms, 128 k-points, spin-polarised, light settings) on 4 vCPUs, summing to 42 min.", "r²SCAN+rVV10 single point, 4 runs (spin-polarised, light settings): from 3 s (24 atoms, 56 k-points) to 3 s (24 atoms, 60 k-points) on one H100 GPU, summing to 12 s.", "r²SCAN+rVV10 relaxation, 20 runs: from 8 s (12 atoms, 72 k-points, 2 steps) to 3.3 min (12 atoms, 320 k-points, spin-polarised, 10 steps) on 16 vCPUs, summing to 23 min.", "r²SCAN+rVV10 relaxation, 7 runs (spin-polarised): from 4 s (12 atoms, 144 k-points, 2 steps) to 14 s (12 atoms, 320 k-points, 10 steps) on one H100 GPU, summing to 62 s.", "r²SCAN+rVV10 relaxation (12 atoms, 144 k-points, spin-polarised, 31 steps): 42 min on 32 vCPUs (AMD EPYC).", "r²SCAN+rVV10 relaxation, 2 runs (12 atoms, spin-polarised): 54 s (144 k-points, 2 steps) and 8.7 min (320 k-points, 12 steps) on one H100 GPU.", "r²SCAN+rVV10 single point (12 atoms, 324 k-points, spin-polarised): 5.2 min on 16 vCPUs (AMD EPYC).", "r²SCAN+rVV10 single point with band energies (12 atoms, 320 k-points, bands at 436 k-points, spin-polarised): 2.6 min on 16 vCPUs (Intel Xeon Platinum 8175M).", "r²SCAN+rVV10 single point with density of states (12 atoms, 75 k-points, 600-point k-mesh for the density of states, spin-polarised): 15 s on one H100 GPU.", "r²SCAN+rVV10+SOC single point with density of states (12 atoms, 75 k-points, 600-point k-mesh for the density of states): 52 s on one H100 GPU.", "r²SCAN+rVV10+SOC single point with band energies (12 atoms, 75 k-points, bands at 16 k-points): 5 s on one H100 GPU.", "Together these used 34 vCPU-hours and 12 min of an H100."]}}